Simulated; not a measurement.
{"formula": "HfZr3", "space_group": "Pmm2", "property": "Bader charges", "method": {"name": "r²SCAN, with Bader's analysis of the density", "program": "our DFT code", "known_error": "In our tests on over 100 crystals, our DFT code's and VASP's mean charges of an element differed by 0.01 e in the median, and by about 0.3 e at most, in perchlorates, where our DFT code's match a calculation with all the electrons."}, "notes": ["Sites are numbered by element in the order of the structure's list, and are given only where an element's atoms differ by 0.05 e or more.", "A Bader charge is not an oxidation state: in a salt it's usually smaller, and in an alloy it also counts how the atoms share the space.", "Our own script averages the atoms' charges, and gives any maximum of the density on a bond between two like atoms of a non-metal or metalloid to those atoms.", "Electrons between the atoms, as in an electride, count as an atom's unless the density has a maximum there.", "The values leave out spin–orbit coupling."], "values": {"mean_charges_e": {"Hf": -0.5, "Zr": 0.17}, "charges_of_unlike_sites_e": {"Zr1": 0.02, "Zr2": 0.23, "Zr3": 0.25}, "mean_basin_volumes_Å3": {"Hf": 26.3, "Zr": 22.2}}, "structure": {"cell": {"a": 3.234, "b": 5.126, "c": 5.601}, "sites": [["Hf", "1a", 0, 0, 0], ["Zr", "1b", 0, 0.5, 0.3325], ["Zr", "1c", 0.5, 0, 0.5002], ["Zr", "1d", 0.5, 0.5, 0.8356]], "relaxed_in": "r²SCAN", "starting_structure": "a calculated one from the Alexandria database"}, "ground_state": {"method": "r²SCAN", "program": "our DFT code", "energy_above_hull_meV_per_atom": 35, "magnetic_order": "none"}, "run_times": {"this_property": ["Our DFT code, r²SCAN single point with Bader charges (4 atoms, 2,304 k-points): 81 s on 4 vCPUs (Intel Xeon)."]}}